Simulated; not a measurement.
{"formula": "Ba7Mn(BO3)6", "space_group": "R-3", "property": "refractive index and optical absorption", "method": {"name": "r²SCAN+U by independent particles, moved to HSE06's gap, without excitons, local fields, phonons or spin–orbit coupling", "program": "dft", "known_error": "We have no test on magnets, and in our tests on 54 other crystals with direct gaps over 1.2 eV, it missed the refractive index measured below the gap by 3% on average."}, "notes": ["In a magnet one shift for all transitions is crude, and those within an ion's own shell, which colour many such crystals, are missing.", "The onsets share the error of HSE06's gap. In our tests on 44 magnetic insulators of 3d metals, HSE06 missed the measured gap, mostly an edge of absorption, by 0.7 eV on average, and was usually too wide.", "Coordinates of k are in the reciprocal axes of the conventional cell.", "The remaining notes are on the crystal's structure and ground state.", "In our tests on oxides, the gap in r²SCAN with a U missed measured ones by 0.5 eV on average, and was about as often too wide as too narrow.", "r²SCAN+U can choose the wrong magnetic order, or give one to a crystal that really has none."], "caution": "The crystal's structure or ground state is in some doubt; see the notes after the results.", "structure": {"cell": {"a": 13.011, "c": 9.526}, "sites": [["Ba", "3a", 0, 0, 0], ["Ba", "18f", 0.0382, 0.4705, 0.2987], ["Mn", "3b", 0, 0, 0.5], ["B", "18f", 0.0584, 0.1866, 0.2556], ["O", "18f", 0.0106, 0.254, 0.2118], ["O", "18f", 0.0303, 0.1395, 0.3934], ["O", "18f", 0.034, 0.8637, 0.1759]], "relaxed_in": "r²SCAN+U (U = 1.7 eV on Mn)", "starting_structure": "a guess, made by putting other elements into another crystal's structure, and relaxing or resizing it with learned potentials"}, "values": {"refractive_index_at_long_wavelengths": 1.84, "electronic_permittivity": 3.39, "refractive_index_at_589_nm": 1.91, "refractive_index_at_589_nm_by_polarisation": {"across c": 1.89, "along c": 1.94}, "birefringence_at_long_wavelengths": 0.028, "birefringence_at_589_nm": 0.046, "abbe_number": 12, "onset_of_direct_absorption_at_1_per_μm_eV": 3.02, "onset_above_band_gap_eV": 0.0, "onset_of_direct_absorption_at_10_per_μm_eV": 3.03, "direct_absorption_at_589_nm_per_μm": 0, "efficiency_of_an_ideal_solar_cell_0.5_μm_thick_by_direct_absorption_percent": 4.2}, "ground_state": {"method": "r²SCAN+U", "program": "dft", "energy_above_hull_meV_per_atom": 3, "magnetic_order": "ferromagnetic", "kind_of_order_is_decided_in_this_method": false}, "notes_on_the_results": {"notes": ["Every transition is moved up by 1.11 eV, which makes the least direct gap 3.02 eV, as in HSE06. That is also its band gap.", "The transition across r²SCAN+U's least direct gap, at a point near k = (0.53, −0.47, 0.2), is weak: its Kane energy 2|p|²/m is 0.17 eV, as a mean over polarisations (0.13 across c and 0.27 along c). That is summed over the 2 transitions within about 0.03 eV of the lowest. No transition at that point up to 3.0 eV higher has a mean Kane energy of 1 eV. But absorption is strong just above that gap, so the transition across the least direct gap doesn't describe the edge.", "Up to 10 eV, the mean ε₂, smoothed, has 5 peaks, of which the lowest in energy and the most prominent are 1.6 at 3.2 eV, 1.7 at 4.0 eV, 1.0 at 5.0 eV and 1.1 at 5.9 eV.", "Sunlight (AM1.5G) offers 1.8 mA/cm² above the band gap of 3.01 eV, of which a film 500 nm thick on a mirror, with no reflection at its front, absorbs 1.7. With only the radiative loss of a perfect absorber with that gap, a film's efficiency would be 4.2%.", "The remaining notes are on the crystal's structure and ground state.", "The magnetic order is undecided, since the lowest states are too close to rank with confidence. The spins lie 8.2 Å or more apart and hardly couple, so they would be paramagnetic at all but the lowest temperatures."]}, "run_times": {"this_property": ["HSE06 single point with band energies (32 atoms, 3×3×3 k-mesh, bands at 6 k-points, spin-polarised): 1.9 min on 16 vCPUs (AMD EPYC).", "r²SCAN+U single point with independent-particle optics, 2 runs (32 atoms, 100 k-points, spin-polarised): 57 s (1 k-point for the optics, 86 empty bands) and 44 min (139 empty bands) on 16 vCPUs (AMD EPYC).", "Together these used 12 vCPU-hours."]}}